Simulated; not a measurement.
{"step": "chain-C6* → 2 CCC*", "abbreviations": {"chain-C6": "a chain of bare carbon atoms, C6"}, "face": "Ir(111)", "about": "Part of a survey of atoms and small clusters of C, B, Si and P, some with N or O, which a precursor or co-reactant might leave in the thermal atomic layer deposition of Ir on itself. The slab was cut from the crystal at rev-vdW-DF2's lattice (a = 3.859 Å), and is 11.1 Å thick, with its lowest 67% of atoms held. In rev-vdW-DF2's tests of this slab with Cl, CO and an adatom, a finer k-mesh than the energies' moved an energy of adsorption by up to 0.02 eV (1.0%), a wider cell (where the site was the same) by 0.05 eV (2.3%), and more held layers by 0.06 eV (2.9%), where the percentages are of those energies' mean size.", "method": "Plane-wave PAW DFT in our DFT code. rev-vdW-DF2 made the structures and vibrations, from starts that learned potentials proposed, and r²SCAN+rVV10, optB88-vdW and RPBE are single points on those structures. optB88-vdW is close kin to rev-vdW-DF2, so their agreement shows little, and RPBE has no dispersion, so it binds large fragments too weakly. A star marks what is adsorbed. Each fragment is alone in its cell on a clean face, where a film that grows is crowded and rough. Energies are electronic, with no zero-point energy unless they say so. The slab is Ir96, with its lowest 64 atoms held, in a cell of 1.03 nm² by 27.5 Å, with a dipole correction. Its k-mesh is 2×2 shifted for structures and 3×3 shifted for energies, which are extrapolated from a Gaussian smearing of 0.2 eV. Each energy had a search for lower electronic states. rev-vdW-DF2's also tested for a magnet, and the other methods have spin only where it found one. Wavenumbers are with the slab held still, so by the reduced mass the stretch of a bond to one of its atoms is too low, by up to about half where that atom is much the lighter. Reactants and products are each at their lowest found, and apart, from runs that aren't among those timed here. Atoms count as bonded within 1.22 times the sum of their covalent radii plus 0.1 Å, and hollows of different stacking aren't told apart.", "search": "The learned potential PET-MAD began 18 scans and 40 guesses with the bonds half made, and refined the lowest, which it also tried at 24 other places. Another learned potential climbed from 32 copies of the lowest tops. DFT tried 3 of the lowest paths, and a lower one may exist. Moves between sites and conformers are taken to be faster than the step. One calculator jumped between all these structures, which is the likely cause of any warning on its trajectory's energy.", "known_errors": ["Against 15 barriers of small molecules on Ru, Rh, Ir and NiAl, derived from measurements (three are those of functionals that match molecular beams, one of them RPBE), the mean absolute error was 0.41 eV (46% of the mean size) in rev-vdW-DF2, 0.50 (55%) in r²SCAN+rVV10, 0.35 (39%) in optB88-vdW and 0.16 (18%) in RPBE. On average rev-vdW-DF2 put the 7 from the gas 0.56 eV (77%) too low, the 5 splittings on the surface 0.29 eV (31%) too low and the 3 recombinations 0.28 eV (22%) too high. In rev-vdW-DF2, 29 differences between them of over 0.2 eV (0.87 on average) were 58% off, and 86% had the right sign. So rev-vdW-DF2 missed our pass mark (0.2 eV and 25%, with differences under 50% off and 85% right in sign). RPBE met it. Trends between faces are barely tested. No measured case had a halogen, a precursor or a large ligand, or was on Mo or a silicide.", "No measured case had B, Si, P, a bare cluster or a C–C scission, and the error in an energy of formation grows with each atom.", "A random 162 steps were searched again on PET-MAD alone, about three times as hard and from another seed. In rev-vdW-DF2 its top was over 0.1 eV lower (about 14% of a typical barrier) in 24, and that much higher in 11. Only 10 of the lower ones were converged saddles that lead to the products, and those were at most 0.5 eV lower.", "As a test of the program alone, VASP made r²SCAN+rVV10 single points on the same structures for 1099 steps of smaller fragments without spin. Its barriers differed from our DFT code's by a mean 0.004 eV (0.6% of their mean size), and by at most 0.03."], "outcome": "The top is a saddle that was converged on DFT's forces, with a negative curvature along its mode. DFT relaxations from its two sides gave the structures before and after it. Those could stop at 0.05 eV/Å, so either may be a shelf and no true minimum.", "top_above_the_reactants_eV": {"rev-vdW-DF2": 2.16, "r²SCAN+rVV10": 2.04, "optB88-vdW": 2.39, "RPBE": 2.37, "range": "0.35 eV, 16% of their mean size (0.35 eV without RPBE)"}, "reaction_energy_eV": {"rev-vdW-DF2": 0.77, "r²SCAN+rVV10": 0.55, "optB88-vdW": 1.04, "RPBE": 0.97, "range": "0.49 eV, 59% of their mean size (0.49 eV without RPBE)", "signs": "agree"}, "rates": {"about": "By transition-state theory, at kT/h over the highest in free energy of the top and the two sides, with no tunnelling, diffusion or count of equivalent paths. Where two fragments meet, a constant is per site, and is to be multiplied by both coverages. The adsorbate's atoms vibrate harmonically on a rigid slab, with imaginary modes and those under 50 cm⁻¹ raised to that, which understates the entropy of what is loosely bound.", "°C": [200, 300, 400], "forward": {"rev-vdW-DF2_zero_point_change_to_the_top_eV": -0.12, "rev-vdW-DF2_prefactor_over_the_top_at_300_°C_per_s": "4.6e+12", "log10_rate_constant_per_s": {"rev-vdW-DF2": [-9.1, -5.3, -2.6], "r²SCAN+rVV10": [-7.9, -4.2, -1.7], "optB88-vdW": [-11.6, -7.4, -4.3], "RPBE": [-11.4, -7.2, -4.2], "range": [3.7, 3.2, 2.6], "range_without_RPBE": [3.7, 3.2, 2.6]}}, "backward": {"rev-vdW-DF2_zero_point_change_to_the_top_eV": -0.03, "rev-vdW-DF2_prefactor_over_the_top_at_300_°C_per_s": "1.1e+13", "log10_rate_constant_per_s": {"rev-vdW-DF2": [-1.5, 1.1, 2.9], "r²SCAN+rVV10": [-2.6, 0.2, 2.1], "optB88-vdW": [-1.2, 1.4, 3.1], "RPBE": [-1.6, 1.0, 2.8], "range": [1.4, 1.2, 1.0], "range_without_RPBE": [1.4, 1.2, 1.0]}}}, "in_rev-vdW-DF2": {"apart": {"chain-C6*": "C to 3 Ir (×2); C to 1 Ir (×2)", "CCC*": "C to 3 Ir (×2); C to 1 Ir"}, "along_the_path": {"before": {"eV_against_the_top_on_the_structures_mesh": -1.39, "parting_C3–C4_Å": 1.41, "bonded": "C to 3 Ir (×2); C to 2 Ir (×4)"}, "top": {"eV_against_the_top_on_the_structures_mesh": 0.0, "parting_C3–C4_Å": 2.2, "bonded": "C to 3 Ir (×3); C to 2 Ir (×2); C to 1 Ir"}, "after": {"eV_against_the_top_on_the_structures_mesh": -0.97, "parting_C3–C4_Å": 4.25, "bonded": "C to 3 Ir (×4); C to 1 Ir (×2)"}}, "at_the_top": {"bonds_to_the_slab_Å": {"C1–Ir(s)": [1.91, 2.24, 2.27], "C2–Ir(s)": [2.12, 2.23], "C3–Ir(s)": [1.99, 2.31], "C4–Ir(s)": [2.02, 2.13, 2.45], "C5–Ir(s)": [2.1], "C6–Ir(s)": [2.04, 2.09, 2.14]}, "own_bonds_Å": {"C1–C2": 1.36, "C2–C3": 1.4, "C4–C5": 1.39, "C5–C6": 1.39}, "bader_charge_e": -1.34, "bader_charges_e": {"C1": -0.28, "C2": -0.25, "C3": -0.11, "C4": -0.18, "C5": -0.25, "C6": -0.27}, "work_function_eV": {"clean": 5.75, "with_it": 5.53}, "d_band_centre_of_the_bonded_atoms_when_clean_eV": -2.13, "largest_move_of_a_slab_atom_Å": 0.21, "wavenumbers_cm-1": "353i 190 229 256 265 326 349 396 426 432 476 488 500 528 924 1025 1317 1461", "structure_Å": "C1 0.00 0.00 1.47; C2 -1.21 -0.54 1.78; C3 -1.96 -1.73 1.78; C4 -0.61 -3.44 1.52; C5 0.25 -4.50 1.79; C6 0.93 -5.64 1.38; Ir(s) -0.28 -1.81 0.19; Ir(s) -1.70 0.67 0.12; Ir(s) 1.18 0.66 0.12; Ir(s) -3.12 -1.81 0.17; Ir(s) 1.18 -4.06 -0.04; Ir(s) -1.75 -4.18 0.03; Ir(s) 2.43 -6.46 0.18; Ir(s) -0.34 -6.54 0.06"}}, "run_times": ["a search for a fragment's poses with the learned potential PET-MAD (102 atoms): 846 s on 16 vCPUs (Intel Xeon).", "a search for a step's saddles with the learned potential PET-MAD (102 atoms): 662 s on 16 vCPUs (AMD EPYC).", "rev-vdW-DF2 search for a saddle and its ends in our DFT code, with the learned potential PET-MAD choosing the steps (102 atoms): 2,354 s on 16 vCPUs (Intel Xeon).", "rev-vdW-DF2 relaxation of a slab in our DFT code (96 atoms): 58 s on 16 vCPUs (AMD EPYC).", "rev-vdW-DF2 single point on a slab in our DFT code, with a search for lower electronic states, 3 runs (96 to 102 atoms): 30 to 642 s each on 16 vCPUs (AMD EPYC).", "r²SCAN+rVV10 single point on a slab in our DFT code, with a search for lower electronic states, 2 runs (96 to 102 atoms): 206 to 234 s each on 16 vCPUs (AMD EPYC).", "optB88-vdW single point on a slab in our DFT code, with a search for lower electronic states, 2 runs (96 to 102 atoms): 52 to 158 s each on 16 vCPUs (AMD EPYC, Intel Xeon).", "RPBE single point on a slab in our DFT code, with a search for lower electronic states, 2 runs (96 to 102 atoms): 39 to 85 s each on 16 vCPUs (AMD EPYC).", "searches for saddles and their ends with a learned potential, and not DFT (102 atoms): 6 s on one shared H100.", "rev-vdW-DF2 force constants of an adsorbate by finite differences in our DFT code (102 atoms): 794 s on 16 vCPUs (AMD EPYC)."]}